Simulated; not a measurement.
{"title": "On bare amorphous Al₂O₃, one Al atom takes 3 acnac", "sort": "removal by an acid", "process": "A model of a step in thermal atomic layer etching. Materials and reagents are varied systematically, so this pair needn't be a known or workable etch.", "surface": "bare amorphous Al₂O₃. The reacting atom is one of the top Al atoms, chosen for its low coordination. It starts with 3 O as neighbours.", "notation": "Each energy is that of its equation's right side less the left, so it's negative where energy is released. What isn't in square brackets is a gas. acnac is 4-iminopent-2-en-2-olate.", "series": [{"series": "On oxides, a metal atom takes 3 acnac", "what_changes": "the surface", "here": "bare amorphous Al₂O₃"}, {"series": "On bare amorphous Al₂O₃, one Al atom takes 3 of an anionic ligand", "what_changes": "the ligand", "here": "acnac"}, {"series": "On bare amorphous Al₂O₃, one Al atom takes one acnac after another", "what_changes": "their number", "here": 3}, {"series": "On oxides, a metal atom takes as many acnac as its valence", "what_changes": "the surface", "here": "bare amorphous Al₂O₃"}], "method": {"slab": "The slab was cut from a glass that the learned potential PET-MAD-S 1.6 quenched from the melt, and that r²SCAN+rVV10 relaxed to zero stress. Its lower part is held, and carries three split water molecules. That potential placed the water, and annealed the slab, and r²SCAN+rVV10 then chose among several forms. For this record DFT relaxed all but the 52 held atoms of the slab's 99 (Al₃₆H₆O₅₇), in a periodic cell of 10.36 by 10.70 Å at 90° (1.11 nm²) that is 30 Å high.", "dft": "Plane-wave PAW DFT in our DFT code, with a cutoff of 570 eV (around which the plane waves fade out), the Γ point alone, Gaussian smearing of 0.02 eV and a dipole correction. Each gas is one molecule in a box, at the same cutoff. Structures were converged on r²SCAN+rVV10's own forces, to 0.03 eV/Å unless a doubt says otherwise, by our optimiser, in which a learned potential only chooses the next point. Each energy is then a single point with a search for lower electronic states, magnetic ones included. The values in HSE06-D3(BJ), rev-vdW-DF2, RPBE and ωB97M-V are such single points on r²SCAN+rVV10's structures, and not those methods' own minima or saddles. RPBE has no dispersion term, so can put a state that dispersion binds, as it does a large adsorbed molecule, far too high.", "search": "Each changed surface was searched with the potential PET-MAD-S 1.6, learned from r²SCAN without spin, with D3(BJ) added, in 528 to 720 relaxations from random starts, short hot dynamics, ligands placed anew, hops of anions and hops of protons. Only forms in which every ligand is whole and bonded to the reacting atom, and no other metal atom has moved by over 1.6 Å, were counted. Those counts include a deeper search, from new starts and with more moves of anions, for the surface with 2 acnac on its Al atom and 2 H on its O atoms, the surface with 3 acnac on its Al atom and 3 H on its O atoms and the surface without its Al atom and with 3 H in its place. The vacancy was also searched without the limit on moves, which gained 0.1 eV at most. More starts were then made from these states' forms and their relatives' (with other ligands, or more or fewer, on this slab or a like one), and most were first relaxed and ranked with a second learned potential. Such a start led DFT to the given form of [the surface with 2 acnac on its Al atom and 2 H on its O atoms] and [the surface with 3 acnac on its Al atom and 3 H on its O atoms]. This record's counts and times leave out that ranking, and the starts that weren't kept. Molecules' shapes and spins were searched with the learned potential OrbMol-v2. DFT relaxed the lowest one or few of each, and its own lowest is given. A lower form may exist."}, "known_errors": ["This sort missed our check against whether acetylacetone etches oxide powders continuously, a little or not at all, which tests only an order. Over 9 cases, the energy of an atom's whole removal from one flat face in r²SCAN+rVV10 put 7 of 20 like pairs (35%) in the measured order, where the mark was 75% and chance gives 50%. So these energies alone don't tell which oxides an acid etches. No other acid was tested. Split afterwards, 4 of 6 pairs of one valence were right, but only 3 of the other 14. The likely reason is that these energies lack the entropy of the gas that is used up, and so favour a metal that takes more ligands.", "A search with twice the effort and another seed led DFT to a form of one of the changed surfaces over 0.1 eV lower in 11 of 46 repeated cases (by up to 1.33 eV). Those repeats were made without any deeper search. On halides, slabs with 1.5 to 2.1 times the atoms changed 12 cases' energies by 0.076 eV on average (2.1% of their mean size), and by at most 0.22. VASP, on the same structures and where it found the same total moments, changed 26 cases' energies by 0.035 eV on average (1.3% of their mean size), and by at most 0.18. A finer k-mesh changed 24 cases' energies by 0.007 eV on average (0.2% of their mean size), and by at most 0.08.", "With two or more ligands on the atom, one search alone can miss a far lower form. ", "Molecules and crystals passed our check of the changes between like cases, against measured or tabulated enthalpies, which include the vibrations that these energies lack. r²SCAN+rVV10's mean errors, with their shares of the enthalpies' mean size, were 0.17 eV (5%) for 19 sublimations of halides, 0.10 eV (9%) for 13 gaseous dimers and adducts, 0.31 eV (33%) for 9 gas reactions that each exchange two to four F for Cl (half of it from InF₃ alone) and 0.33 eV (35%) for 4 reactions that form gaseous acetylacetonates. In the first two groups its values mostly lie above the enthalpies. On r²SCAN+rVV10's structures the four shares were 4, 8, 50 and 52% in HSE06-D3(BJ); 11, 10, 39 and 46% in rev-vdW-DF2; 43, 42, 41 and 53% in RPBE; 4, 5, 35 and 24% in ωB97M-V.", "Energies are electronic ones, extrapolated to no smearing, with no zero-point, thermal or entropy terms and no spin–orbit coupling. They hold for this slab and coverage, and the slab's size wasn't varied for this case.", "These are differences between minima. No barrier was calculated, nor any decomposition of the ligands, and each gas is the one written molecule, though some would condense or form larger ones."], "doubts": ["This is one patch of 1.1 nm² of one glass, whose sites differ from each other and from other patches'.", "Some of these results are doubtful; see the notes after them."], "values": [{"quantity": "energy to take up the last ligand from its acid", "definition": "[the surface with 2 acnac on its Al atom and 2 H on its O atoms] + Hacnac → [the surface with 3 acnac on its Al atom and 3 H on its O atoms]", "eV": {"r²SCAN+rVV10": -1.28, "HSE06-D3(BJ)": -1.14, "rev-vdW-DF2": -1.22, "ωB97M-V": -1.4}}, {"quantity": "energy for the atom to leave with its ligands", "definition": "[the surface with 3 acnac on its Al atom and 3 H on its O atoms] → [the surface without its Al atom and with 3 H in its place] + Al(acnac)₃", "eV": {"r²SCAN+rVV10": 3.0, "HSE06-D3(BJ)": 3.08, "rev-vdW-DF2": 2.7, "RPBE": -0.31, "ωB97M-V": 3.27}, "agreement": "The 4 methods with dispersion agree on the sign, and span 0.57 eV, or 19% of r²SCAN+rVV10's value. RPBE, without dispersion, has the opposite sign to r²SCAN+rVV10."}, {"quantity": "energy of the whole removal from this site", "definition": "[the starting surface] + 3 Hacnac → [the surface without its Al atom and with 3 H in its place] + Al(acnac)₃", "eV": {"r²SCAN+rVV10": -3.17, "HSE06-D3(BJ)": -2.91, "rev-vdW-DF2": -2.79, "RPBE": -1.85, "ωB97M-V": -3.08}, "agreement": "The 4 methods with dispersion agree on the sign, and span 0.38 eV, or 12% of r²SCAN+rVV10's value. RPBE, without dispersion, has the same sign as r²SCAN+rVV10."}], "notes": ["In the search for the surface with 2 acnac on its Al atom and 2 H on its O atoms, the learned potential met a form 0.62 eV below the given one, in which a ligand was no longer bonded to the reacting atom, and which DFT didn't calculate. That form was passed over, so the state may be metastable.", "In the search for the surface with 3 acnac on its Al atom and 3 H on its O atoms, the learned potential met a form 0.16 eV below the given one, in which a ligand was no longer bonded to the reacting atom, and which DFT didn't calculate. That form was passed over, so the state may be metastable.", "With 3 acnac, the Al atom has moved 2.2 Å from its site.", "Around the vacancy, 1 of the surface's own O has changed site. That state's energy includes this, on which the methods can differ much."], "states": {"about": "All of these are r²SCAN+rVV10's, unless a key names another method. An atom's number is its place in the cell, and a bonded neighbour is any atom within about 1.3 times the sum of the covalent radii. A slab's gap and edges are those of the whole thin slab at its k-points, surface states and underside included, so they aren't the material's own. Where a molecule has no bound empty level, its LUMO is a state of its box. The dipole is the whole cell's, and is positive where its positive end is on top. Numbers differ from state to state. Positions are those of the reacting atom, its ligands and their bonded neighbours, or of the atoms around a vacancy, with the vacuum along +z.", "each": [{"state": "the starting surface", "formula": "Al₃₆H₆O₅₇", "bonded_neighbours_Å": {"Al88": "O71 1.67, O82 1.67, O61 1.76"}, "bonds_that_tie_it_to_the_surface_Å": {"Al88": [1.67, 1.67, 1.76]}, "bader_charges_e": {"Al88": 2.54}, "gap_eV": {"r²SCAN+rVV10": 4.33, "HSE06-D3(BJ)": 5.39}, "band_edges_from_the_vacuum_eV": {"r²SCAN+rVV10": {"highest_filled": -7.2, "lowest_empty": -2.87}, "HSE06-D3(BJ)": {"highest_filled": -8.03, "lowest_empty": -2.64}}, "dipole_e_Å": -0.65, "positions_Å": "O61 0.70 5.59 14.79; O71 -1.60 6.80 16.09; O82 1.18 8.15 15.52; Al88 -0.02 6.99 15.59"}, {"state": "the surface with 2 acnac on its Al atom and 2 H on its O atoms", "formula": "Al₃₆C₁₀H₂₄N₂O₅₉", "other_starts_relaxed_by_dft_lie_higher_by_eV": [0.12, 0.24, 0.26, 0.31, 0.38], "bonded_neighbours_Å": {"Al88": "O61 1.86, O117 1.88, O71 1.93, O82 2.07, N123 1.96, N108 2.00", "H100": "O82 0.96", "H101": "O71 0.96"}, "bonds_that_tie_it_to_the_surface_Å": {"Al88": [1.86, 1.93, 2.07]}, "ligands'_bonds_to_metal_atoms_Å": ["acnac: O102–Al75 1.79, N108–Al88 2.00", "acnac: O117–Al88 1.88, N123–Al88 1.96"], "rise_from_its_starting_place_Å": 0.89, "bader_charges_e": {"Al88": 2.6, "O102": -1.4, "N108": -1.42, "O117": -1.35, "N123": -1.4, "sum over the ligands": -1.73}, "gap_eV": {"r²SCAN+rVV10": 3.57, "HSE06-D3(BJ)": 4.39}, "dipole_e_Å": 0.51}, {"state": "the surface with 3 acnac on its Al atom and 3 H on its O atoms", "formula": "Al₃₆C₁₅H₃₃N₃O₆₀", "other_starts_relaxed_by_dft_lie_higher_by_eV": [0.31, 0.65, 0.71, 0.81, 0.88, 0.97, 1.09], "bonded_neighbours_Å": {"Al88": "O90 1.86, O133 1.87, O61 1.95, O118 2.01, N139 1.94, N109 2.18", "H100": "O69 0.98", "H101": "O82 0.97", "H102": "O61 0.98"}, "bonds_that_tie_it_to_the_surface_Å": {"Al88": [1.86, 1.95]}, "ligands'_bonds_to_metal_atoms_Å": ["acnac: O103–Al89 1.94, N109–Al88 2.18, N109–Al89 2.03", "acnac: O118–Al75 2.23, O118–Al88 2.01, N124–Al75 1.97", "acnac: O133–Al88 1.87, N139–Al88 1.94"], "rise_from_its_starting_place_Å": 0.99, "bader_charges_e": {"Al88": 2.59, "O103": -1.31, "N109": -1.49, "O118": -1.38, "N124": -1.39, "O133": -1.34, "N139": -1.45, "sum over the ligands": -2.6}, "gap_eV": {"r²SCAN+rVV10": 2.9, "HSE06-D3(BJ)": 3.9}, "band_edges_from_the_vacuum_eV": {"r²SCAN+rVV10": {"highest_filled": -4.42, "lowest_empty": -1.52}, "HSE06-D3(BJ)": {"highest_filled": -5.01, "lowest_empty": -1.11}}, "dipole_e_Å": 1.09, "positions_Å": "O61 0.87 5.35 14.95; O69 2.71 3.49 15.23; Al75 -1.11 2.28 15.73; O82 1.44 7.92 15.34; Al88 -0.12 4.99 16.58; Al89 -2.67 5.59 15.29; O90 -1.48 4.15 15.63; H100 1.90 3.26 15.72; H101 1.05 8.80 15.20; H102 0.80 6.32 14.83; O103 -3.48 5.50 17.05; C104 -3.51 6.35 17.97; C105 -4.63 6.18 18.96; C106 -2.60 7.41 18.10; C107 -1.58 7.63 17.19; C108 -0.75 8.87 17.34; N109 -1.29 6.78 16.18; H110 -4.64 6.95 19.73; H111 -5.57 6.19 18.41; H112 -4.55 5.19 19.43; H113 -2.74 8.12 18.90; H114 -1.04 9.43 18.22; H115 0.31 8.60 17.39; H116 -0.85 9.52 16.46; H117 -0.66 7.27 15.54; O118 0.62 3.14 16.84; C119 1.15 2.68 17.97; C120 2.58 3.02 18.23; C121 0.44 1.90 18.84; C122 -0.92 1.53 18.67; C123 -1.59 0.87 19.83; N124 -1.57 1.75 17.56; H125 2.76 4.08 18.03; H126 2.86 2.78 19.25; H127 3.22 2.46 17.55; H128 0.94 1.59 19.75; H129 -2.61 0.55 19.58; H130 -1.02 -0.01 20.15; H131 -1.63 1.55 20.69; H132 -2.53 1.43 17.58; O133 -0.97 4.74 18.23; C134 -0.65 5.09 19.41; C135 -1.62 4.69 20.49; C136 0.46 5.85 19.74; C137 1.32 6.38 18.76; C138 2.32 7.42 19.18; N139 1.25 6.02 17.50; H140 -2.17 3.80 20.17; H141 -1.12 4.50 21.44; H142 -2.34 5.49 20.63; H143 0.61 6.14 20.77; H144 1.80 8.27 19.64; H145 3.00 7.02 19.93; H146 2.90 7.79 18.33; H147 1.86 6.56 16.90"}, {"state": "Hacnac", "formula": "C₅H₉NO", "bonded_neighbours_Å": {"H1": "N8 1.02"}, "bader_charges_e": {"H1": 0.51, "O2": -1.21, "N8": -1.28}}, {"state": "the surface without its Al atom and with 3 H in its place", "formula": "Al₃₅H₉O₅₇", "other_starts_relaxed_by_dft_lie_higher_by_eV": [0.63, 0.64, 0.72, 0.78, 0.79], "bonded_neighbours_Å": {"H99": "O71 0.96", "H100": "O82 1.01", "H101": "O61 0.96", "O61": "H101 0.96, Al73 1.76", "O82": "H100 1.01, Al80 1.75, Al54 1.78", "Al54": "O79 1.78, O82 1.78, O56 1.88, O42 1.93, O89 1.96", "Al80": "O69 1.67, O82 1.75, O46 1.79, O76 1.82", "Al73": "O85 1.70, O61 1.76, O57 1.81, O76 1.83", "Al88": "O89 1.73, O56 1.75, O81 1.78, O78 1.82", "Al75": "O89 1.80, O71 1.81, O77 1.82, O79 1.85, O67 1.91", "Al63": "O48 1.81, O79 1.82, O66 1.86, O52 1.86, O77 1.94"}, "gap_eV": {"r²SCAN+rVV10": 4.41, "HSE06-D3(BJ)": 5.43}, "dipole_e_Å": -0.17, "positions_Å": "Al54 9.90 4.70 13.91; O61 11.55 8.04 15.50; Al63 10.73 1.31 13.69; O71 7.02 2.21 15.61; Al73 13.11 8.31 14.74; Al75 8.63 2.67 14.93; Al80 12.75 5.33 14.39; O82 11.09 5.69 14.79; Al88 7.49 5.47 14.79; H99 6.67 2.26 16.50; H100 10.97 6.64 15.09; H101 11.05 8.84 15.70"}, {"state": "Al(acnac)₃", "formula": "AlC₁₅H₂₄N₃O₃", "other_starts_relaxed_by_dft_lie_higher_by_eV": [0.06], "bonded_neighbours_Å": {"Al1": "O2 1.88, O32 1.88, O17 1.90, N38 1.97, N8 1.98, N23 1.99"}, "bader_charges_e": {"Al1": 2.59, "O2": -1.34, "N8": -1.38, "O17": -1.34, "N23": -1.38, "O32": -1.35, "N38": -1.38}, "homo_lumo_gap_eV": {"r²SCAN+rVV10": 3.39, "HSE06-D3(BJ)": 4.18}, "positions_Å": "Al1 9.86 10.16 11.06; O2 9.74 11.06 9.42; C3 9.41 10.64 8.26; C4 9.66 11.60 7.13; C5 8.83 9.40 8.00; C6 8.50 8.49 9.02; C7 7.75 7.25 8.62; N8 8.79 8.70 10.28; H9 9.34 11.21 6.17; H10 9.14 12.54 7.34; H11 10.73 11.83 7.09; H12 8.58 9.15 6.98; H13 8.22 6.77 7.76; H14 7.69 6.53 9.44; H15 6.73 7.51 8.32; H16 8.46 7.96 10.89; O17 11.48 9.35 10.50; C18 12.00 8.23 10.86; C19 13.07 7.70 9.96; C20 11.64 7.54 12.01; C21 10.72 8.03 12.96; C22 10.60 7.30 14.26; N23 10.00 9.10 12.74; H24 13.86 8.44 9.86; H25 13.50 6.77 10.32; H26 12.66 7.54 8.96; H27 12.17 6.62 12.24; H28 11.52 7.43 14.85; H29 9.76 7.65 14.85; H30 10.49 6.22 14.09; H31 9.40 9.36 13.52; O32 8.32 10.99 11.76; C33 8.13 12.21 12.10; C34 6.69 12.59 12.32; C35 9.13 13.14 12.29; C36 10.51 12.84 12.14; C37 11.49 13.94 12.44; N38 10.93 11.67 11.75; H39 6.14 12.43 11.39; H40 6.58 13.62 12.64; H41 6.25 11.93 13.07; H42 8.86 14.14 12.59; H43 11.31 14.36 13.43; H44 12.52 13.58 12.39; H45 11.37 14.75 11.72; H46 11.94 11.60 11.69"}]}, "notes_on_the_results": {"doubts": ["In the surface with 2 acnac on its Al atom and 2 H on its O atoms the ligands come within 2.9 Å of their periodic images, so its energy is that of a crowded layer.", "In the surface with 3 acnac on its Al atom and 3 H on its O atoms the ligands come within 2.3 Å of their periodic images, so its energy is that of a crowded layer."]}, "run_times": ["r²SCAN+rVV10 relaxation in our DFT code, with the learned potential PET-MAD choosing the steps, 27 runs (99 to 147 atoms): 27 to 256 s each on 16 vCPUs (AMD EPYC, AMD EPYC 9755, Intel Xeon, Intel Xeon 6975P-C).", "r²SCAN+rVV10 single point in our DFT code, with a search for lower electronic states, 27 runs (99 to 147 atoms): 37 to 323 s each on 16 vCPUs (AMD EPYC, AMD EPYC 9755, Intel Xeon).", "search for low forms with the learned potential PET-MAD and D3(BJ), 9 runs (101 to 147 atoms): 1,604 to 6,499 s each on 16 vCPUs (AMD EPYC, Intel Xeon).", "search for low forms with the learned potential PET-MAD and D3(BJ), 2 runs (99 atoms): 2,168 to 2,262 s each on 32 vCPUs (AMD EPYC).", "rev-vdW-DF2 single point in our DFT code, with a search for lower electronic states, 5 runs (99 to 147 atoms): 28 to 135 s each on 16 vCPUs (AMD EPYC, AMD EPYC 9755, Intel Xeon).", "RPBE single point in our DFT code, with a search for lower electronic states, 5 runs (99 to 147 atoms): 36 to 96 s each on 16 vCPUs (AMD EPYC, AMD EPYC 9755, Intel Xeon).", "HSE06-D3(BJ) single point in our DFT code, with a search for lower electronic states (99 atoms): 18 s on one H200.", "ωB97M-V single point in our DFT code, with a search for lower electronic states (99 atoms): 24 s on one H200.", "HSE06-D3(BJ) single point in our DFT code, with a search for lower electronic states, 2 runs (131 to 147 atoms): 13 to 14 s each on one H100.", "ωB97M-V single point in our DFT code, with a search for lower electronic states, 2 runs (131 to 147 atoms): 25 s each on one H100.", "search for a molecule's low forms with the learned potential OrbMol-v2, 2 runs (16 to 46 atoms): 68 to 513 s each on 8 vCPUs (AMD EPYC, Intel Xeon).", "r²SCAN+rVV10 relaxation of a molecule in our DFT code, with the learned potential OrbMol-v2 choosing the steps, 3 runs (16 to 46 atoms): 30 to 288 s each on 16 vCPUs (AMD EPYC, Intel Xeon).", "r²SCAN+rVV10 single point of a molecule in our DFT code, with a search for lower electronic states (16 atoms): 53 s on 8 vCPUs (AMD EPYC).", "rev-vdW-DF2 single point of a molecule in our DFT code, with a search for lower electronic states (16 atoms): 33 s on 8 vCPUs (AMD EPYC).", "RPBE single point of a molecule in our DFT code, with a search for lower electronic states (16 atoms): 18 s on 8 vCPUs (AMD EPYC).", "HSE06-D3(BJ) single point of a molecule in our DFT code, with a search for lower electronic states (16 atoms): 19 s on one H200.", "ωB97M-V single point of a molecule in our DFT code, with a search for lower electronic states (16 atoms): 20 s on one H200.", "HSE06-D3(BJ) single point in our DFT code, with a search for lower electronic states, 2 runs (101 atoms): 112 to 121 s each on 16 vCPUs (AMD EPYC).", "ωB97M-V single point in our DFT code, with a search for lower electronic states, 2 runs (101 atoms): 477 to 789 s each on 16 vCPUs (AMD EPYC, Intel Xeon).", "r²SCAN+rVV10 single point of a molecule in our DFT code, with a search for lower electronic states, 2 runs (46 atoms): 112 to 119 s each on 16 vCPUs (AMD EPYC, Intel Xeon).", "rev-vdW-DF2 single point of a molecule in our DFT code, with a search for lower electronic states (46 atoms): 40 s on 16 vCPUs (AMD EPYC).", "RPBE single point of a molecule in our DFT code, with a search for lower electronic states (46 atoms): 40 s on 16 vCPUs (Intel Xeon).", "HSE06-D3(BJ) single point of a molecule in our DFT code, with a search for lower electronic states (46 atoms): 141 s on 16 vCPUs (AMD EPYC).", "a run of our DFT code that needed more memory (46 atoms): 83 s on 16 vCPUs (Intel Xeon).", "ωB97M-V single point of a molecule in our DFT code, with a search for lower electronic states (46 atoms): 487 s on 32 vCPUs (AMD EPYC 9755)."]}